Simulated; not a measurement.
{"formula": "Mg4RhPtSi2", "space_group": "P-6m2", "property": "optical response and colour of a metal", "method": {"name": "r²SCAN", "program": "dft", "known_error": "In our tests on 21 metals, its reflectance near 633 nm missed the measured one by 4 percentage points in the median, but by 19 to 28 in copper, TiN and AuAl₂, and in an earlier test by 38 in VN."}, "notes": ["The spectrum is that of independent particles, without local fields or spin–orbit coupling. The free electrons' damping isn't calculated, but taken as 0.1 eV. The transitions between bands are smeared by 0.1 eV, and their lifetimes, which would smooth peaks and dips, are left out.", "A reflectance is a flat surface's at normal incidence, and the colour is that of its mirror reflection in daylight. They and ε are means over polarisations. The film is free-standing and has that mean ε, and the sunlight is AM1.5G. The sphere is far smaller than the wavelength, and a value for a range is a mean over photon energy. The dip is the lowest clear local minimum from 390 to 750 nm, and its place is only rough.", "The lowest plasmon is taken as the first energy at which ε₁ rises through zero with an ε₂ under 2, or under 5 if that zero is sharp. The strongest peak of energy loss can lie far higher. Over 8 eV ε₁ often grazes zero, so the plasmon can be many eV wide, and another zero could have counted. Its energy hasn't been tested against measurement."], "values": {"unscreened_plasma_energy_of_free_electrons_eV": 4.84, "least_unscreened_plasma_energy_over_polarisations_eV": 0.94, "polarisation_of_plasmon_and_onset": "across c", "lowest_plasmon_eV": 16.87, "interband_onset_eV": null, "reflectance_percent": {"450 nm": 47, "550 nm": 50, "633 nm": 47, "650 nm": 45}, "permittivity_at_633_nm": {"ε1": 6.0, "ε2": 15}, "dip_in_reflectance": {"wavelength_nm": 690, "reflectance_percent": 43}, "interband_ε2": {"0.5 eV": 5.4, "0.75 eV": 22, "1 eV": 15, "1.25 eV": 14, "1.5 eV": 10, "2 eV": 15, "3 eV": 11, "5 eV": 7.8}, "colour_CIELAB": {"L*": 75, "a*": -1, "b*": 2, "C*": 2}, "sunlight_absorbed_by_an_opaque_piece_percent": 48, "daylight_through_a_10_nm_film_percent": 31, "width_of_hyperbolic_range_eV": 0.4, "absorption_of_a_small_sphere_in_water_um2_per_um3": {"400 to 700 nm": 17, "700 to 1350 nm": 6.0}, "mean_interband_ε2_from_800_to_2500_nm": 15}, "structure": {"cell": {"a": 4.221, "c": 8.682}, "sites": [["Mg", "2g", 0, 0, 0.3323], ["Mg", "2h", "1/3", "2/3", 0.161], ["Rh", "1a", 0, 0, 0], ["Pt", "1d", "1/3", "2/3", 0.5], ["Si", "1e", "2/3", "1/3", 0], ["Si", "1f", "2/3", "1/3", 0.5]], "relaxed_in": "r²SCAN", "starting_structure": "a calculated one from the Open Quantum Materials Database"}, "ground_state": {"method": "r²SCAN", "program": "dft", "energy_above_hull_meV_per_atom": 0, "magnetic_order": "none"}, "notes_on_the_results": {"notes": ["The free electrons' plasma energy is 4.84 eV (5.9 across c and 0.9 along c). The plasmon is given for light polarised across c, where the crystal conducts best. That polarisation's ε₁ first rises through zero at 1.76 eV, but with an ε₂ of 13 that is too damped to count as a plasmon. The lowest zero that is sharp, or has little loss, is the plasmon at 16.87 eV.", "Up to 8 eV, the mean ε₂ of the transitions between bands has local peaks of 21 at 0.8 eV, 16 at 2.1 eV and 12 at 3.1 eV. For light polarised across c, the ε₂ of the transitions between bands is already over 1 at 0.3 eV, the lowest energy that is looked at, so no onset is given. A clear window, in which it stays under 1 just above the plasmon, is looked for only where the plasmon lies under 5 eV.", "At 633 nm, depending on the polarisation, it reflects 49% across c and 41% along c, a contrast of 9 points by the unrounded values.", "Between 0.5 and 5 eV, a small sphere of it in water absorbs with its most prominent peak at 1.67 eV, where its cross-section for each volume is 11 μm² per μm³ and ε is −2.4 + 12i for the polarisation that absorbs most. By 5 eV that cross-section has risen further, to 60. The sphere's plasmon needs ε₁ near −3.5 and a small ε₂.", "From 0.3 eV, the lowest energy that is looked at, to 0.70 eV the crystal is hyperbolic: ε₁ is negative for one polarisation and positive for another, and in both larger in size than ε₂. The loss matters least at 0.44 eV, where ε is −138 + 42i across c and 13 + 2.5i along c. Its upper end is set by the negative ε₁, and just beyond it ε is −39 + 39i across c."]}, "run_times": {"this_property": ["r²SCAN single point with independent-particle optics (8 atoms, 500 k-points, 51 empty bands): 7.2 min on 4 vCPUs (AMD EPYC)."]}}